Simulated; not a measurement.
{"formula": "MgZnTeSe", "space_group": "R3m", "property": "Bader charges", "method": {"name": "r²SCAN+rVV10, with Bader's analysis of the density", "program": "our DFT code", "known_error": "In our tests on over 100 crystals, our DFT code's and VASP's mean charges of an element differed by 0.01 e in the median, and by about 0.3 e at most, in perchlorates, where our DFT code's match a calculation with all the electrons."}, "notes": ["A Bader charge is not an oxidation state: in a salt it's usually smaller, and in an alloy it also counts how the atoms share the space.", "Our own script averages the atoms' charges, and gives any maximum of the density on a bond between two like atoms of a non-metal or metalloid to those atoms.", "The values leave out spin–orbit coupling.", "The remaining notes are on the crystal's structure and ground state.", "The gap in r²SCAN+rVV10 is typically 20 to 30% too narrow, by our tests.", "With spin–orbit coupling a gap in r²SCAN+rVV10 is usually too narrow, so it needn't be nearer the real one than the gap without."], "values": {"mean_charges_e": {"Mg": 1.64, "Zn": 0.65, "Te": -0.85, "Se": -1.44}, "mean_basin_volumes_Å3": {"Mg": 7.1, "Zn": 16.1, "Te": 43.5, "Se": 42.5}}, "structure": {"cell": {"a": 4.263, "c": 20.817}, "sites": [["Mg", "3a", 0, 0, 0], ["Zn", "3a", 0, 0, 0.4881], ["Te", "3a", 0, 0, 0.8654], ["Se", "3a", 0, 0, 0.37]], "relaxed_in": "r²SCAN+rVV10", "starting_structure": "a calculated one, made by putting other elements into a structure from the Materials Project or the Crystallography Open Database and relaxing it with the learned potential PET-OMat"}, "ground_state": {"method": "r²SCAN+rVV10", "program": "our DFT code", "energy_above_hull_meV_per_atom": 38, "magnetic_order": "none"}, "run_times": {"this_property": ["Our DFT code, r²SCAN+rVV10 single point with Bader charges (4 atoms, 392 k-points): 7 s on 4 vCPUs (AMD EPYC)."]}}